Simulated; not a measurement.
{"material": "amorphous SiO₂/largely crystalline HfO₂ with an oxide layer of 75% Sr and 25% Pr", "family": "dipole layers between amorphous silica and largely crystalline hafnia", "design": {"dopant": "Sr", "codopant": "Pr", "share": 25}, "added_cations_1e14_per_cm2": {"Pr": 1.81, "Sr": 5.44}, "method": "Learned potentials made this structure. NEP89 quenched the two films, and PET-MAD relaxed them, and then, with every mass set to 25 u, melted the middle of the stack at 5000 K, held it at 3200 K for 4.5 ps, cooled it to 1400 K in 9 ps and then to 100 K, and relaxed it. r²SCAN in our DFT code at 500 eV (PAW, Γ point, dipole correction) then relaxed it for up to 12 steps, towards 0.12 eV/Å. Atoms tagged 0 stayed where the potentials put them, and those tagged 2 moved as one body. The undoped stacks' and crystalline oxides' values were calculated beforehand in our DFT code, with the same PAW files. A threshold shift is the vacuum step of a blank, which is the same stack with a layer of HfO₂, less this stack's. The learned potential is poor for open 4f shells, so it melted La in place of Pr, and only the DFT relaxation tells the two apart. There Pr is trivalent, with its 4f electrons held in the core, so their levels are left out of the gap.", "check_against_measurements": "This method missed its check: for six elements, differences between mean shifts were 0.32 V off, where 0.25 was allowed and predicting no change gives 0.44. That supports a large change's direction, and not its size. The other quantities are unchecked. No measured shift was compared for Pr. Measured with Sr alone, in other stacks: the most negative of five caps of unknown dose (Kirsch et al., Applied Physics Letters, 2008), whose shifts were 0.25 to 0.6 V in size (Sivasubramani et al., VLSI Symposium 2007).", "limits": "There is no silicon channel, gate metal or fixed charge, and the layer was put at the interface by hand. The potentials have no explicit long-range electrostatics. PET-MAD's energies favour large dipoles more than r²SCAN's do, so it probably exaggerates differences between layers. The slab's free faces can set its gap. The melt's height is fixed by an assumed volume for each oxide, which the added thickness mostly repeats.", "note": "This is one small glass. Its step scatters from glass to glass by 0.6 to 1.2 V, depending on the layer, so only the mean of many is a prediction. A state's shares are as our DFT code divides it among the atoms, and another division would give other shares.", "caution": "Some of these results are doubtful; see the notes after them.", "zero_of_the_shifts": "The blank only adds HfO₂ to HfO₂, which should shift nothing, yet its vacuum step lies 0.26 ± 0.05 V from that of the stack with no layer, for an unknown cause. So the zero of these shifts is unsure by about that much, and those from the blank were mostly more negative than the measured ones.", "threshold_shift_of_all_cells_V": {"mean": -0.888, "standard_error": 0.077, "cells": 127, "mean_from_the_stack_with_no_layer": -0.621}, "r2SCAN": {"vacuum_step_hafnia_less_silica_eV": -1.634, "slab_gap_eV": 3.506, "highest_filled_state_shares": {"O": 0.94, "Si": 0.01, "Hf": 0.0, "Sr": 0.03, "Pr": 0.02}, "lowest_empty_state_shares": {"O": 0.4, "Si": 0.0, "Hf": 0.6, "Sr": 0.0, "Pr": 0.0}, "threshold_shift_V": 0.008, "largest_force_left_eV_per_angstrom": 0.055, "dopants": {"Pr": {"effective_coordination_number": 5.55, "oxygen_bond_angstrom": 2.466, "share_of_its_oxygens_on_Si": 0.5, "share_of_its_oxygens_on_Hf": 0.42}, "Sr": {"effective_coordination_number": 5.11, "oxygen_bond_angstrom": 2.499, "share_of_its_oxygens_on_Si": 0.48, "share_of_its_oxygens_on_Hf": 0.65}}, "Si_O_Si_bridges": 41, "oxygens_on_one_Si": 14, "O_O_bonds": 0}, "structure_from_the_learned_potentials": {"cell_angstrom": [10.5, 10.5, 29.0], "elements": "O Si O O O O O O O O O O O Si Si Si O O Si Si O O O O Si Si O Si Si O Si O Si O O O O Si O Si Si O O O Si O O O O O Si O O O O O O O Si O Si O Si O O Si Si Si Si O O O O Hf O O O Hf O O O Hf O O Hf O O Hf Hf O O Hf O O O O Hf O O O O Hf Hf O Hf O Hf Hf O Hf O O O Hf O O Hf O O Hf O O O Hf Hf O Hf O O O O Hf Hf O O Hf O O O O O Hf O O Sr O O O Sr O O O Sr Pr Sr Sr O Pr Sr O O", "tags": "10011000111011110011001000001110011011000111110101101001111000011100110012112122211122112221111112212122222121121222112122112111221221122111222111111111111111111", "positions_angstrom": [[7.164, 9.099, 11.691], [8.002, 7.991, 5.967], [7.133, 3.147, 7.338], [7.931, 6.503, 9.39], [0.579, 4.245, 9.665], [8.863, 3.274, 5.43], [6.727, 7.056, 5.58], [1.797, 2.548, 8.417], [7.078, 5.348, 13.836], [4.458, 5.172, 12.694], [1.304, 8.637, 14.326], [3.029, 1.208, 6.503], [3.56, 7.149, 14.802], [5.932, 10.173, 11.917], [0.556, 0.299, 11.552], [7.181, 3.755, 13.606], [7.755, 9.486, 5.305], [6.931, 1.698, 5.081], [4.522, 4.676, 11.184], [2.086, 8.05, 10.935], [6.109, 5.636, 7.713], [7.339, 0.576, 7.441], [2.762, 7.76, 12.378], [2.779, 5.827, 8.318], [5.842, 5.8, 6.126], [6.678, 1.872, 8.208], [9.803, 2.257, 7.885], [6.895, 0.259, 5.882], [4.582, 8.978, 9.406], [8.673, 3.287, 14.171], [2.203, 7.343, 13.901], [10.271, 7.116, 8.098], [10.006, 3.238, 6.567], [9.179, 7.742, 12.474], [5.034, 3.135, 10.983], [5.298, 10.439, 5.885], [5.566, 5.625, 10.333], [6.514, 2.51, 11.15], [10.113, 4.796, 7.013], [2.876, 5.554, 6.719], [8.895, 7.682, 8.756], [7.143, 2.115, 9.712], [7.421, 3.563, 11.965], [5.041, 10.03, 10.552], [9.34, 5.715, 16.787], [9.528, 10.316, 11.953], [8.03, 8.326, 7.551], [3.012, 4.649, 10.586], [1.516, 6.285, 6.134], [1.246, 9.446, 10.89], [8.785, 8.924, 11.489], [4.183, 9.732, 8.05], [6.511, 1.162, 12.015], [0.881, 2.665, 5.918], [4.234, 6.1, 5.995], [9.161, 8.74, 9.92], [5.905, 4.304, 19.075], [3.301, 8.166, 9.9], [1.88, 5.338, 9.672], [3.01, 3.944, 6.525], [10.464, 6.344, 6.674], [6.355, 4.455, 5.31], [4.367, 0.51, 7.088], [1.339, 0.708, 12.895], [0.359, 1.541, 10.417], [6.316, 6.394, 9.13], [2.219, 2.569, 6.837], [7.271, 3.165, 5.725], [0.4, 2.623, 9.187], [5.741, 7.905, 9.093], [9.401, 7.14, 5.668], [5.075, 1.674, 7.991], [5.477, 2.011, 18.061], [9.17, 10.099, 23.491], [7.418, 1.625, 19.974], [0.295, 7.421, 20.282], [5.67, 8.635, 22.098], [9.243, 6.044, 19.778], [2.17, 0.858, 21.911], [2.171, 3.383, 22.1], [7.421, 0.892, 23.867], [9.316, 0.68, 19.726], [8.131, 0.491, 15.342], [8.96, 4.064, 19.533], [7.419, 7.516, 22.388], [3.919, 6.143, 23.859], [0.758, 5.058, 19.473], [4.011, 3.433, 18.368], [2.171, 10.1, 23.493], [3.922, 8.951, 23.919], [9.168, 0.852, 21.908], [5.45, 0.585, 19.455], [2.134, 2.474, 18.357], [0.58, 1.778, 15.406], [4.008, 3.996, 16.535], [7.427, 6.952, 20.114], [7.435, 3.188, 18.473], [3.921, 0.893, 23.863], [2.171, 8.633, 22.1], [2.038, 7.7, 18.182], [5.671, 6.109, 21.906], [0.302, 3.378, 18.58], [3.92, 2.268, 22.392], [9.17, 3.378, 22.103], [5.67, 4.852, 23.488], [7.417, 3.702, 23.918], [3.919, 7.519, 22.39], [1.591, 0.121, 14.912], [7.419, 8.95, 23.915], [2.177, 6.517, 19.762], [3.983, 2.12, 20.258], [0.422, 3.7, 23.918], [7.942, 5.388, 17.599], [5.671, 10.101, 23.491], [9.172, 8.63, 22.1], [0.418, 6.141, 23.868], [0.323, 8.754, 18.197], [3.632, 10.228, 19.236], [9.174, 6.102, 21.907], [2.266, 0.992, 19.818], [2.165, 6.107, 21.909], [3.921, 3.702, 23.917], [9.79, 6.92, 17.903], [9.143, 2.103, 15.732], [0.42, 7.513, 22.393], [3.938, 7.424, 20.344], [5.446, 6.184, 19.695], [0.458, 9.69, 16.507], [0.421, 8.949, 23.919], [7.42, 6.144, 23.859], [8.933, 9.493, 18.848], [2.17, 4.851, 23.491], [7.419, 2.265, 22.393], [5.381, 6.928, 17.94], [3.548, 5.098, 19.373], [0.421, 2.264, 22.392], [5.67, 3.385, 22.097], [5.972, 10.0, 17.937], [9.26, 6.455, 15.403], [0.367, 2.106, 20.28], [5.673, 0.859, 21.911], [9.17, 4.85, 23.491], [0.418, 0.89, 23.863], [0.738, 10.219, 19.519], [2.99, 4.197, 14.368], [6.466, 7.889, 15.323], [7.4, 2.922, 16.552], [9.366, 1.894, 18.043], [3.949, 8.628, 16.942], [5.252, 9.793, 13.299], [10.234, 4.336, 16.848], [5.928, 2.944, 14.233], [6.02, 5.345, 16.091], [5.576, 7.369, 13.409], [7.367, 8.164, 17.563], [9.64, 5.513, 13.141], [3.403, 0.284, 15.587], [5.791, 1.031, 15.568], [9.169, 8.786, 14.676], [1.3, 6.683, 10.43], [1.41, 5.941, 13.821]]}, "structure_after_r2SCAN": {"cell_angstrom": [10.5, 10.5, 29.0], "elements": "O Si O O O O O O O O O O O Si Si Si O O Si Si O O O O Si Si O Si Si O Si O Si O O O O Si O Si Si O O O Si O O O O O Si O O O O O O O Si O Si O Si O O Si Si Si Si O O O O Hf O O O Hf O O O Hf O O Hf O O Hf Hf O O Hf O O O O Hf O O O O Hf Hf O Hf O Hf Hf O Hf O O O Hf O O Hf O O Hf O O O Hf Hf O Hf O O O O Hf Hf O O Hf O O O O O Hf O O Sr O O O Sr O O O Sr Pr Sr Sr O Pr Sr O O", "tags": "10011000111011110011001000001110011011000111110101101001111000011100110012112122211122112221111112212122222121121222112122112111221221122111222111111111111111111", "positions_angstrom": [[7.18, 9.114, 11.69], [8.002, 7.991, 5.967], [7.133, 3.147, 7.338], [7.939, 6.505, 9.4], [0.582, 4.25, 9.66], [8.863, 3.274, 5.43], [6.727, 7.056, 5.58], [1.797, 2.548, 8.417], [7.119, 5.414, 13.705], [4.471, 5.189, 12.674], [1.391, 8.667, 14.277], [3.029, 1.208, 6.503], [3.652, 7.202, 14.711], [5.941, 10.191, 11.901], [0.574, 0.306, 11.5], [7.226, 3.819, 13.509], [7.755, 9.486, 5.305], [6.931, 1.698, 5.081], [4.524, 4.692, 11.166], [2.096, 8.059, 10.886], [6.109, 5.636, 7.713], [7.339, 0.576, 7.441], [2.815, 7.789, 12.31], [2.779, 5.827, 8.318], [5.842, 5.8, 6.126], [6.678, 1.872, 8.208], [9.803, 2.257, 7.885], [6.895, 0.259, 5.882], [4.591, 8.973, 9.393], [8.718, 3.356, 14.069], [2.276, 7.37, 13.836], [10.271, 7.116, 8.098], [10.006, 3.238, 6.567], [9.231, 7.752, 12.378], [5.038, 3.152, 10.951], [5.298, 10.439, 5.885], [5.562, 5.65, 10.324], [6.515, 2.526, 11.124], [10.113, 4.796, 7.013], [2.876, 5.554, 6.719], [8.895, 7.682, 8.756], [7.154, 2.104, 9.702], [7.455, 3.589, 11.876], [5.039, 10.015, 10.551], [9.368, 5.755, 16.618], [9.549, 10.332, 11.925], [8.03, 8.326, 7.551], [3.007, 4.652, 10.586], [1.516, 6.285, 6.134], [1.25, 9.45, 10.836], [8.799, 8.954, 11.442], [4.183, 9.732, 8.05], [6.512, 1.18, 11.993], [0.881, 2.665, 5.918], [4.234, 6.1, 5.995], [9.15, 8.793, 9.87], [5.908, 4.358, 18.873], [3.302, 8.151, 9.839], [1.881, 5.342, 9.666], [3.01, 3.944, 6.525], [10.464, 6.344, 6.674], [6.355, 4.455, 5.31], [4.367, 0.51, 7.088], [1.386, 0.726, 12.818], [0.355, 1.552, 10.393], [6.326, 6.403, 9.121], [2.219, 2.569, 6.837], [7.271, 3.165, 5.725], [0.394, 2.634, 9.173], [5.766, 7.918, 9.086], [9.401, 7.14, 5.668], [5.075, 1.674, 7.991], [5.47, 2.06, 17.872], [9.178, 10.13, 23.317], [7.42, 1.688, 19.823], [0.305, 7.473, 20.111], [5.678, 8.666, 21.924], [9.251, 6.08, 19.61], [2.178, 0.889, 21.737], [2.179, 3.414, 21.925], [7.428, 0.923, 23.693], [9.326, 0.728, 19.555], [8.189, 0.521, 15.196], [8.964, 4.109, 19.376], [7.427, 7.548, 22.213], [3.926, 6.174, 23.684], [0.757, 5.108, 19.314], [4.012, 3.484, 18.196], [2.178, 10.131, 23.318], [3.929, 8.982, 23.744], [9.176, 0.884, 21.734], [5.46, 0.65, 19.277], [2.142, 2.53, 18.195], [0.623, 1.838, 15.28], [3.994, 4.08, 16.388], [7.434, 6.996, 19.949], [7.442, 3.235, 18.306], [3.928, 0.924, 23.688], [2.178, 8.664, 21.926], [2.052, 7.743, 18.022], [5.679, 6.14, 21.732], [0.316, 3.429, 18.426], [3.928, 2.299, 22.218], [9.178, 3.409, 21.928], [5.678, 4.883, 23.314], [7.425, 3.734, 23.743], [3.926, 7.55, 22.215], [1.645, 0.167, 14.825], [7.427, 8.982, 23.74], [2.188, 6.556, 19.593], [3.994, 2.168, 20.092], [0.429, 3.731, 23.743], [7.967, 5.411, 17.413], [5.679, 10.132, 23.317], [9.18, 8.661, 21.925], [0.425, 6.172, 23.693], [0.343, 8.792, 18.068], [3.645, 10.296, 19.043], [9.181, 6.133, 21.732], [2.277, 1.044, 19.64], [2.172, 6.138, 21.734], [3.929, 3.733, 23.743], [9.796, 6.965, 17.741], [9.179, 2.134, 15.606], [0.428, 7.544, 22.218], [3.945, 7.471, 20.176], [5.447, 6.222, 19.528], [0.493, 9.765, 16.406], [0.429, 8.98, 23.745], [7.427, 6.175, 23.685], [8.947, 9.54, 18.702], [2.178, 4.882, 23.316], [7.427, 2.296, 22.219], [5.398, 6.986, 17.79], [3.556, 5.142, 19.217], [0.428, 2.296, 22.217], [5.678, 3.416, 21.923], [6.003, 10.07, 17.769], [9.339, 6.482, 15.231], [0.378, 2.155, 20.114], [5.681, 0.89, 21.736], [9.178, 4.881, 23.317], [0.426, 0.921, 23.689], [0.749, 10.272, 19.372], [2.936, 4.131, 14.25], [6.592, 7.915, 15.2], [7.412, 2.924, 16.4], [9.381, 1.942, 17.881], [3.962, 8.686, 16.809], [5.27, 9.817, 13.286], [10.257, 4.373, 16.698], [5.974, 3.003, 14.122], [6.01, 5.4, 15.941], [5.599, 7.386, 13.308], [7.382, 8.216, 17.429], [9.716, 5.532, 12.998], [3.448, 0.363, 15.49], [5.855, 1.069, 15.429], [9.186, 8.804, 14.563], [1.297, 6.687, 10.422], [1.478, 5.972, 13.754]]}, "notes_on_the_results": {"known_limit": "Where our DFT code holds a lanthanide's 4f shell in the core, it uses pslibrary's PAW files with an added f projector. That projector was set by agreement with VASP, so a repeat in VASP isn't wholly independent. "}, "run_times": ["melt and quench of 2 cells with the learned potential PET-MAD, 64 runs (161 atoms): 2,069 to 5,123 s each on 4 vCPUs (AMD EPYC, Intel Xeon).", "r²SCAN relaxation in our DFT code, 127 runs (161 atoms): 134 to 1,292 s each on 16 vCPUs (AMD EPYC, Intel Xeon).", "HSE06 single point in our DFT code, 4 runs (161 atoms): 418 to 782 s each on 16 vCPUs (AMD EPYC, Intel Xeon)."]}